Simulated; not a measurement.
{"fragment": "CH2CHCH", "formula": "C3H4", "face": "Ir(111)", "about": "Part of a network of reactions for the thermal atomic layer deposition of Ir on itself. The slab was cut from the crystal at rev-vdW-DF2's lattice (a = 3.859 Å), and is 11.1 Å thick, with its lowest 67% of atoms held. In rev-vdW-DF2's tests of this slab with Cl, CO and an adatom, a finer k-mesh than the energies' moved an energy of adsorption by up to 0.02 eV (1.0%), a wider cell (where the site was the same) by 0.05 eV (2.3%), and more held layers by 0.06 eV (2.9%), where the percentages are of those energies' mean size.", "method": "Plane-wave PAW DFT. rev-vdW-DF2 made the structures and vibrations, from starts that learned potentials proposed, and r²SCAN+rVV10, optB88-vdW and RPBE are single points on those structures. optB88-vdW is close kin to rev-vdW-DF2, so their agreement shows little, and RPBE has no dispersion, so it binds large fragments too weakly. A star marks what is adsorbed. Each fragment is alone in its cell on a clean face, where a film that grows is crowded and rough. Energies are electronic, with no zero-point energy unless they say so. The slab is Ir96, with its lowest 64 atoms held, in a cell of 1.03 nm² by 27.5 Å, with a dipole correction. Its k-mesh is 2×2 shifted for structures and 3×3 shifted for energies, which are extrapolated from a Gaussian smearing of 0.2 eV. Each energy had a search for lower electronic states. rev-vdW-DF2's also tested for a magnet, and the other methods have spin only where it found one. Free molecules and solids were relaxed in rev-vdW-DF2 too, in cells and meshes of their own, and each method has one cutoff for them and the slab. Atoms count as bonded within 1.22 times the sum of their covalent radii plus 0.1 Å, and hollows of different stacking aren't told apart. Wavenumbers are with the slab held still, so by the reduced mass the stretch of a bond to one of its atoms is too low, by up to about half where that atom is much the lighter.", "search": "The learned potential PET-MAD relaxed 112 starts, which were made by docking it at random sites. It then tried 64 changes to the lowest. Another learned potential relaxed 144 more starts. DFT relaxed 2 of the proposed structures.", "known_errors": ["Against 9 binding energies of H, O and small molecules on Ru, Rh and Ir, derived from measurements, the mean absolute error was 0.33 eV (29% of the mean size) in rev-vdW-DF2, 0.49 (43%) in r²SCAN+rVV10, 0.33 (29%) in optB88-vdW and 0.29 (25%) in RPBE. In rev-vdW-DF2, all of them were too strong. RPBE's error is mostly that of NH₃ and two alkanes, which it binds too weakly or not at all. In rev-vdW-DF2, 7 differences between them of over 0.2 eV (0.61 on average) were 25% off, and 100% had the right sign. So rev-vdW-DF2 missed our pass mark (0.2 eV and 25%, with differences under 50% off and 85% right in sign). Trends between faces are barely tested. No measured case had a halogen, a precursor or a large ligand, or was on Mo or a compound.", "A random 75 early fragments were searched again, about three times as hard and from another seed. In rev-vdW-DF2 that found a state over 0.1 eV lower (3% of a mean formation energy) in 6 of them, by at most 0.8 eV. The larger ones among them had had about 50 to 65 starts on PET-MAD, where later ones have 112."], "first_starts_that_became_something_else_on_PET-MAD": {"CH2CHC* + H*": 2, "CHCH2CH*": 1}, "formation_energy_eV": {"reaction": "3 CH4(g) → CH2CHCH* + 4 H2(g)", "rev-vdW-DF2": 2.0, "r²SCAN+rVV10": 2.11, "optB88-vdW": 2.1, "RPBE": 3.23, "range": "1.23 eV, 52% of their mean size (0.11 eV without RPBE)", "signs": "agree"}, "in_rev-vdW-DF2": {"bonded": "C to 2 Ir; C to 1 Ir (×2)", "bonds_to_the_slab_Å": {"C1–Ir(s)": [2.02, 2.22], "C3–Ir(s)": [2.2], "C5–Ir(s)": [2.12]}, "own_bonds_Å": {"C1–H2": 1.11, "C1–C3": 1.44, "C3–H4": 1.1, "C3–C5": 1.49, "C5–H6": 1.1, "C5–H7": 1.1}, "bader_charge_e": -0.27, "bader_charges_e": {"C1": -0.28, "H2": 0.06, "C3": -0.06, "H4": 0.05, "C5": -0.1, "H6": 0.02, "H7": 0.04}, "work_function_eV": {"clean": 5.75, "with_it": 5.12}, "d_band_centre_of_the_bonded_atoms_when_clean_eV": -2.13, "largest_move_of_a_slab_atom_Å": 0.14, "wavenumbers_cm-1": "163 169 276 396 449 521 579 706 764 864 919 1031 1044 1115 1180 1321 1390 2838 2944 2997 3018", "poses_and_their_eV_above_it_on_the_structures_mesh": [["C to 2 Ir; C to 1 Ir (×2)", 0.0], ["C to 2 Ir; C to 1 Ir (×2)", 0.16]], "structure_Å": "C1 0.00 0.00 1.63; H2 -0.03 -0.97 2.16; C3 0.89 1.00 2.16; H4 1.62 0.70 2.91; C5 0.45 2.43 2.14; H6 1.19 3.10 2.60; H7 -0.54 2.57 2.60; Ir(s) 1.57 0.48 0.14; Ir(s) -1.24 0.45 0.09; Ir(s) 0.18 2.87 0.09"}, "run_times": ["a search for a fragment's poses with the learned potential PET-MAD (103 atoms): 617 s on 16 vCPUs (AMD EPYC).", "relaxations with a learned potential, and not DFT (103 atoms): 7 s on one shared H100.", "rev-vdW-DF2 relaxation of a slab, 3 runs (96 to 103 atoms): 58 to 201 s each on 16 vCPUs (AMD EPYC).", "rev-vdW-DF2 single point on a slab, with a search for lower electronic states, 3 runs (96 to 103 atoms): 30 to 849 s each on 16 vCPUs (AMD EPYC).", "r²SCAN+rVV10 single point on a slab, with a search for lower electronic states, 2 runs (96 to 103 atoms): 206 to 416 s each on 16 vCPUs (AMD EPYC).", "optB88-vdW single point on a slab, with a search for lower electronic states, 2 runs (96 to 103 atoms): 52 to 133 s each on 16 vCPUs (AMD EPYC, Intel Xeon).", "RPBE single point on a slab, with a search for lower electronic states, 2 runs (96 to 103 atoms): 39 to 71 s each on 16 vCPUs (AMD EPYC).", "rev-vdW-DF2 force constants of an adsorbate by finite differences in the DFT code, 2 runs (103 atoms): 625 to 854 s each on 16 vCPUs (AMD EPYC)."]}